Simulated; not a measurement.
{"formula": "C12H24N6O6S4", "space_group": "P-1", "property": "relaxed structure and formation energy", "method": {"name": "r²SCAN+rVV10", "program": "dft", "known_error": "On molecular and organic crystals with hydrogen in our tests, none with a Hubbard U, it put 14 formation energies 0.1 eV per atom below their measured enthalpies, and made volumes 5% too small, on average. Its competing phases and elements may have used any of our builds. Put on one zero, their energies agreed within 0.13 meV per atom in nine of ten, but about one magnetic run in fifty ended in another state."}, "notes": ["The hull is built from a list of measured and predicted phases of these elements, in the same method. Most of those were relaxed by a learned potential and then loosely by DFT, which in a few left the potential's cell as it was.", "The formation energy leaves out zero-point energy, which matters with so much hydrogen, and in our tests those of compounds rich in N–H bonds lay 0.06 to 0.19 eV per atom below their measured enthalpies.", "The cohesive energy is relative to free atoms, and not to free molecules.", "An organic compound can lie far above the hull and still keep, since its bonds change only over high barriers.", "The groups are judged by their atoms' distances, and leave out bonds to metals.", "A label such as C1 counts that element's sites, in the structure's order.", "The formation energy is relative to graphite, H₂ molecules, O₂ molecules, N₂ molecules and orthorhombic S₈.", "Our list of phases has no other structure of this formula, so none was compared.", "In a crystal of molecules, the gap in r²SCAN+rVV10 was typically 35 to 45% narrower than by G₀W₀ in our tests."], "structure": {"cell": {"a": 7.217, "b": 7.521, "c": 10.811, "alpha": 96.49, "beta": 99.51, "gamma": 118.31}, "sites": [["C", "2i", 0.0163, 0.4674, 0.1645], ["C", "2i", 0.0463, 0.5678, 0.0603], ["C", "2i", 0.0983, 0.7425, 0.8782], ["C", "2i", 0.3476, 0.2627, 0.8593], ["C", "2i", 0.405, 0.1526, 0.3658], ["C", "2i", 0.4789, 0.4897, 0.9272], ["H", "2i", 0.0746, 0.5435, 0.2648], ["H", "2i", 0.1433, 0.8559, 0.8196], ["H", "2i", 0.138, 0.1781, 0.3668], ["H", "2i", 0.1493, 0.8795, 0.3783], ["H", "2i", 0.1894, 0.1864, 0.8822], ["H", "2i", 0.3041, 0.8292, 0.6322], ["H", "2i", 0.3091, 0.5991, 0.6409], ["H", "2i", 0.3691, 0.4051, 0.3592], ["H", "2i", 0.3665, 0.4362, 0.1001], ["H", "2i", 0.3877, 0.8746, 0.3734], ["H", "2i", 0.3904, 0.5686, 0.8973], ["H", "2i", 0.4351, 0.1821, 0.8867], ["O", "2i", 0.1645, 0.3164, 0.648], ["O", "2i", 0.1662, 0.9924, 0.6424], ["O", "2i", 0.502, 0.3113, 0.656], ["N", "2i", 0.2935, 0.2513, 0.3583], ["N", "2i", 0.3057, 0.9534, 0.3713], ["N", "2i", 0.3857, 0.7501, 0.6345], ["S", "2i", 0.1712, 0.8214, 0.0439], ["S", "2i", 0.2914, 0.2187, 0.6888]], "relaxed_in": "r²SCAN+rVV10", "before_relaxation": {"source": "a measured one from the Crystallography Open Database", "space_group": "P-1", "cell": {"a": 7.255, "b": 7.542, "c": 11.167, "alpha": 98.35, "beta": 98.64, "gamma": 118.15}, "sites": [["C", "2i", 0.0177, 0.4734, 0.1606], ["C", "2i", 0.0455, 0.5694, 0.0582], ["C", "2i", 0.0939, 0.7371, 0.8816], ["C", "2i", 0.3505, 0.259, 0.8608], ["C", "2i", 0.4098, 0.172, 0.3706], ["C", "2i", 0.4792, 0.4874, 0.9291], ["H", "2i", 0.07, 0.5464, 0.2462], ["H", "2i", 0.1279, 0.8284, 0.8277], ["H", "2i", 0.163, 0.206, 0.3686], ["H", "2i", 0.1727, 0.9074, 0.373], ["H", "2i", 0.2126, 0.1941, 0.8859], ["H", "2i", 0.3116, 0.8001, 0.6291], ["H", "2i", 0.3165, 0.6017, 0.6348], ["H", "2i", 0.3639, 0.4018, 0.3639], ["H", "2i", 0.3812, 0.4456, 0.094], ["H", "2i", 0.3826, 0.9059, 0.3755], ["H", "2i", 0.3985, 0.5568, 0.9037], ["H", "2i", 0.432, 0.1915, 0.8886], ["O", "2i", 0.1647, 0.3024, 0.6564], ["O", "2i", 0.1678, 0.9806, 0.651], ["O", "2i", 0.4994, 0.2985, 0.6624], ["N", "2i", 0.2999, 0.271, 0.3673], ["N", "2i", 0.3104, 0.9724, 0.3733], ["N", "2i", 0.3825, 0.7324, 0.6313], ["S", "2i", 0.1679, 0.8226, 0.043], ["S", "2i", 0.2917, 0.2076, 0.6954]]}}, "values": {"formation_energy_eV_per_atom": -0.4, "energy_above_hull_meV_per_atom": 119, "cohesive_energy_eV_per_atom": 4.38, "band_gap_eV": 3.68, "gap_is_direct": true, "least_direct_gap_eV": 3.68, "density_g_per_cm3": 1.59, "volume_Å3_per_atom": 9.56, "magnetic_order": "none", "covalent_groups_of_non_metals_per_formula_unit": {"C6H4S2": 1, "C4H8O6S2": 1, "CH6N3": 2}, "dimensions_of_bonding": 0, "is_polar": false, "nearest_neighbours_Å": {"H–N": 1.02, "C–H": 1.08, "C–N": 1.33, "C–C": 1.36, "O–S": 1.47, "C–S": 1.73}, "neighbours": {"C1": "1 H at 1.08 Å and 2 C at 1.36 and 1.42 Å (C–C–C 111°)", "C2": "2 C at 1.40 and 1.42 Å (114° apart) and 1 S at 1.73 Å", "C3": "1 H at 1.08 Å, 1 C at 1.36 Å and 1 S at 1.73 Å (C–C–S 113°)", "C4": "2 H at 1.09 Å (109° apart), 1 C at 1.52 Å and 1 S at 1.78 Å (C–C–S 114°)", "C5": "3 N at 1.33 Å", "C6": "2 H at 1.09 and 1.10 Å (108° apart) and 2 C at 1.52 and 1.53 Å (C–C–C 110°)", "H1, H2, H5, H9, H11 and H12": "1 C at 1.08 to 1.10 Å", "H3, H4, H6, H7, H8 and H10": "1 N at 1.02 Å, facing 1 O at 1.89 to 1.98 Å (N–H···O 165 to 178°)", "O1, O2 and O3": "1 S at 1.47 Å", "N1, N2 and N3": "2 H at 1.02 Å (119 to 120° apart) and 1 C at 1.33 Å", "S1": "2 C at 1.73 Å (91° apart)", "S2": "3 O at 1.47 Å and 1 C at 1.78 Å"}, "lowest_mixture_of_other_formulas": [{"formula": "(NH4)2SO4", "space_group": "Pna2_1", "share_of_atoms": 0.433, "formation_energy_eV_per_atom": -0.92, "structure_is_from": "the Materials Project"}, {"formula": "(NH4)2S", "space_group": "Fm-3m", "share_of_atoms": 0.264, "formation_energy_eV_per_atom": -0.377, "structure_is_from": "OQMD"}, {"formula": "C", "share_of_atoms": 0.231}, {"formula": "(NH4)2S5", "space_group": "P2_1/c", "share_of_atoms": 0.072, "formation_energy_eV_per_atom": -0.3, "structure_is_from": "the Materials Project"}], "energy_above_that_mixture_meV_per_atom": 119}, "measured": ["Measured at 100 K: a = 7.255 Å, b = 7.542 Å, c = 11.167 Å, α = 98.35°, β = 98.64° and γ = 118.15° (Journal of the American Chemical Society, 2010; COD 4103276). The relaxed volume is 3.7% smaller. In the measured cell, the relaxed fractional coordinates put every atom but H within 0.16 Å of its measured place, and every H within 0.26 Å. A measured place of H is often rough, above all where it was found with X-rays, which hardly see H and put it too near the atom that it is bonded to."], "notes_on_the_results": {"notes": ["DFT reaches this structure both by itself and after a learned potential has taken the relaxation's first steps. No distortion of lower symmetry was looked for, except any that an order of spins or orbitals brings, so the crystal may be unstable against one.", "The strongest bonds, judged by their lengths, form separate C₄H₈O₆S₂, C₆H₄S₂ and CH₆N₃ groups, and the shortest contact between those is H–O at 1.89 Å. Between atoms other than H it is O–N at 2.91 Å.", "No moments survive from a start with parallel spins.", "The band gap is direct, at the zone-boundary point k = (0, 0.5, −0.5). The conduction bands are as low at the zone-boundary point k = (0, 0.5, 0), to within 0.01 eV. Here k is in the reciprocal axes of the conventional cell."]}, "run_times": {"relaxation_and_ground_state": ["The learned potential PET-MAD, first guess at the structure, which DFT may not use (52 atoms): 29 s on 4 vCPUs (Intel Xeon).", "r²SCAN+rVV10 single point, 2 runs (52 atoms, 18 k-points, spin-polarised): 10 to 11 s each on 16 vCPUs (AMD EPYC).", "r²SCAN+rVV10 relaxation, 3 runs (52 atoms): from 16 s (12 k-points, 9 steps) to 39 s (18 k-points, 17 steps) on 16 vCPUs (AMD EPYC), summing to 78 s.", "r²SCAN+rVV10 single point with band energies, 2 runs (52 atoms, 18 k-points): 14 s (bands at 32 k-points) and 17 s (bands at 87 k-points) on 16 vCPUs (AMD EPYC).", "Together these used 37 vCPU-minutes."]}}